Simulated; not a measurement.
{"material": "amorphous SiO₂/largely crystalline HfO₂ with an oxide layer of 50% Be and 50% La, at 3.6×10¹⁴ cations/cm²", "family": "thinner and thicker dipole layers between amorphous silica and largely crystalline hafnia", "design": {"dopant": "La", "codopant": "Be", "share": 50, "cations": 4}, "added_cations_1e14_per_cm2": {"Be": 1.81, "La": 1.81}, "method": "Learned potentials made this structure. NEP89 quenched the two films, and PET-MAD relaxed them, and then, with every mass set to 25 u, melted the middle of the stack at 5000 K, held it at 3200 K for 4.5 ps, cooled it to 1400 K in 9 ps and then to 100 K, and relaxed it. r²SCAN at 500 eV (PAW, Γ point, dipole correction) then relaxed it for up to 12 steps, towards 0.12 eV/Å. Atoms tagged 0 stayed where the potentials put them, and those tagged 2 moved as one body. The undoped stacks' and crystalline oxides' values were calculated beforehand in the DFT code, with the same PAW files. A threshold shift is the vacuum step of a blank, which is the same stack with a layer of HfO₂, less this stack's. The blank's layer has as many cations as this one. What HSE06 adds to the blank is taken from a blank with eight. No cell was tested for whether bonds still join the silica to the hafnia.", "check_against_measurements": "At this dose the method failed its check. With La, Al and Y, mean shifts from the blank were 0.165 V off, where predicting no shift gives 0.166, though the three came out in the measured order. From the stack with no layer, which wasn't the check's zero, they were 0.05 V off. The measured values were interpolated or scaled from other doses, and the other elements and quantities are unchecked at this one. No measured shift was compared for Be. Measured with La alone, in other stacks: −55 mV for each 10¹⁴/cm² (Suarez-Segovia et al., IEEE Electron Device Letters), and −0.35 V from a cap of unknown dose (Sato et al., VLSI Symposium 2008).", "limits": "There is no silicon channel, gate metal or fixed charge, and the layer was put at the interface by hand. The potentials have no explicit long-range electrostatics. PET-MAD's energies favour large dipoles more than r²SCAN's do, so it probably exaggerates differences between layers. The slab's free faces can set its gap. The melt's height is fixed by an assumed volume for each oxide, which the added thickness mostly repeats.", "note": "This is one small glass. Its step scatters from glass to glass by 0.6 to 1.2 V, depending on the layer, so only the mean of many is a prediction. A state's shares are as the DFT code divides it among the atoms, and another division would give other shares.", "zero_of_the_shifts": "The blank only adds HfO₂ to HfO₂, which should shift nothing, yet its vacuum step lies 0.21 ± 0.05 V from that of the stack with no layer, for an unknown cause. So the zero of these shifts is unsure by about that much, and those from the blank were mostly more negative than the measured ones.", "threshold_shift_of_all_cells_V": {"mean": -0.301, "standard_error": 0.077, "cells": 127, "mean_from_the_stack_with_no_layer": -0.089}, "r2SCAN": {"vacuum_step_hafnia_less_silica_eV": -1.047, "slab_gap_eV": 3.865, "highest_filled_state_shares": {"O": 0.95, "Si": 0.0, "Hf": 0.05, "La": 0.0, "Be": 0.0}, "lowest_empty_state_shares": {"O": 0.05, "Si": 0.0, "Hf": 0.0, "La": 0.94, "Be": 0.0}, "threshold_shift_V": -0.828, "largest_force_left_eV_per_angstrom": 0.102, "dopants": {"Be": {"effective_coordination_number": 2.95, "oxygen_bond_angstrom": 1.544, "share_of_its_oxygens_on_Si": 0.5, "share_of_its_oxygens_on_Hf": 0.67}, "La": {"effective_coordination_number": 3.65, "oxygen_bond_angstrom": 2.361, "share_of_its_oxygens_on_Si": 0.5, "share_of_its_oxygens_on_Hf": 0.5}}, "Si_O_Si_bridges": 40, "oxygens_on_one_Si": 16, "O_O_bonds": 0}, "structure_from_the_learned_potentials": {"cell_angstrom": [10.5, 10.5, 28.0], "elements": "O Si Si Si O O O Si O O O Si Si O Si O Si Si Si O Si O O Si O O O Si Si O O O O O Si O O Si O O Si O O O O Si O O Si O O O O Si O Si O O O Si Si O O Si O O O O O O O O Hf O O Hf O O O O Hf O O Hf Hf O Hf O O O Hf O Hf O O O O O Hf O Hf O O O Hf O O Hf O O Hf Hf O O Hf O O O O Hf Hf O O O O Hf O Hf O O Hf O O O Hf O O O Hf O Hf O O Hf O La La Be Be O O O O", "tags": "111000111110010001101110010110011100010110000011001010110000011100100001212122111212211222111112212121112212111121222211221111222212112222221121111111111", "positions_angstrom": [[3.437, 4.276, 12.562], [7.196, 2.793, 12.3], [6.444, 7.269, 9.417], [1.159, 3.825, 6.203], [6.919, 7.622, 6.218], [6.469, 1.469, 6.44], [10.185, 4.193, 10.164], [9.674, 4.116, 11.706], [1.509, 10.383, 10.887], [8.127, 9.499, 11.12], [9.114, 6.438, 14.687], [8.874, 3.632, 6.528], [10.361, 4.846, 8.704], [9.711, 6.815, 17.479], [3.841, 4.795, 6.007], [1.033, 4.197, 7.79], [7.846, 0.888, 7.117], [7.607, 0.331, 10.272], [4.717, 9.668, 10.12], [4.77, 3.497, 5.608], [2.395, 6.98, 15.178], [9.748, 0.809, 10.3], [6.931, 8.722, 16.582], [8.081, 8.376, 7.102], [1.217, 0.791, 8.44], [8.043, 4.134, 11.892], [1.856, 8.238, 7.62], [5.042, 2.229, 16.714], [0.468, 0.007, 9.641], [8.982, 2.022, 6.822], [10.392, 9.069, 9.072], [7.64, 8.743, 13.566], [5.27, 8.141, 10.201], [1.897, 7.181, 16.755], [2.26, 1.358, 7.337], [3.602, 4.779, 7.606], [3.718, 9.927, 8.83], [8.817, 9.269, 12.6], [2.317, 4.683, 5.414], [7.763, 1.612, 11.32], [4.072, 3.236, 11.522], [7.567, 8.204, 8.662], [1.594, 2.268, 6.188], [10.159, 4.002, 5.577], [4.715, 6.122, 5.685], [6.066, 3.047, 6.491], [10.263, 5.439, 12.43], [5.954, 0.17, 10.227], [0.318, 7.854, 8.096], [0.245, 6.421, 8.869], [4.102, 4.026, 10.092], [8.157, 9.908, 6.561], [3.336, 1.836, 11.306], [4.162, 3.597, 8.548], [10.154, 2.691, 12.35], [10.214, 6.647, 13.503], [7.372, 3.883, 5.966], [3.384, 2.216, 8.149], [7.768, 0.681, 8.703], [3.17, 9.232, 7.454], [5.41, 7.195, 6.695], [6.824, 6.258, 10.589], [3.515, 5.813, 15.149], [2.755, 0.377, 11.787], [5.585, 6.609, 8.21], [2.811, 0.039, 6.56], [3.889, 9.764, 11.502], [9.612, 7.793, 6.975], [8.996, 4.578, 7.851], [4.389, 8.449, 6.763], [5.712, 3.369, 8.063], [1.075, 6.293, 14.413], [4.08, 0.093, 22.157], [9.311, 3.954, 17.689], [5.552, 0.094, 20.772], [0.234, 8.612, 17.369], [2.787, 8.851, 22.529], [8.072, 7.093, 20.578], [6.087, 3.515, 17.044], [9.844, 3.756, 14.938], [1.473, 10.077, 14.864], [8.076, 3.594, 20.579], [2.685, 8.397, 14.507], [4.08, 3.594, 22.16], [6.664, 5.347, 21.064], [1.818, 10.2, 16.81], [9.272, 1.856, 14.682], [5.547, 7.095, 20.77], [10.481, 1.843, 22.58], [10.48, 8.845, 22.582], [2.842, 0.192, 18.457], [5.976, 6.298, 14.328], [7.603, 3.616, 18.473], [7.094, 1.719, 18.879], [6.974, 5.449, 19.01], [2.827, 0.095, 20.571], [5.228, 8.843, 22.585], [1.592, 8.749, 18.926], [9.332, 3.594, 22.16], [4.203, 2.974, 15.524], [1.414, 5.348, 21.058], [1.609, 1.844, 18.948], [9.995, 8.07, 12.712], [1.672, 5.463, 18.982], [1.417, 1.846, 21.057], [0.296, 7.097, 20.767], [4.06, 9.113, 18.333], [6.667, 1.844, 21.065], [4.865, 7.118, 17.343], [9.034, 9.215, 18.151], [5.182, 5.379, 16.366], [7.848, 7.248, 18.305], [5.552, 3.595, 20.773], [3.896, 1.99, 17.909], [1.416, 8.846, 21.056], [0.301, 0.096, 20.766], [10.479, 5.345, 22.583], [5.225, 5.345, 22.586], [7.186, 6.093, 16.643], [2.44, 3.666, 18.39], [9.33, 7.095, 22.16], [8.078, 0.088, 20.579], [10.436, 8.979, 15.426], [5.815, 0.825, 16.622], [3.928, 4.986, 17.936], [7.489, 0.09, 17.625], [2.825, 3.596, 20.576], [9.335, 0.092, 22.159], [8.038, 5.347, 22.533], [8.041, 1.846, 22.534], [7.393, 7.465, 15.075], [2.785, 5.35, 22.529], [7.493, 2.339, 13.79], [0.74, 1.472, 14.961], [6.666, 8.844, 21.063], [2.82, 7.104, 20.574], [0.3, 3.597, 20.767], [2.788, 1.847, 22.528], [4.077, 7.096, 22.158], [5.229, 1.844, 22.586], [3.082, 7.03, 18.455], [6.579, 8.762, 18.92], [8.038, 8.844, 22.536], [10.209, 5.039, 16.375], [5.651, 3.196, 11.981], [5.296, 6.071, 12.202], [2.145, 3.319, 14.453], [9.595, 1.327, 11.761], [5.411, 8.528, 17.816], [1.473, 4.099, 16.629], [9.471, 0.238, 13.016], [2.462, 0.534, 13.335], [8.625, 1.065, 16.363]]}, "structure_after_r2SCAN": {"cell_angstrom": [10.5, 10.5, 28.0], "elements": "O Si Si Si O O O Si O O O Si Si O Si O Si Si Si O Si O O Si O O O Si Si O O O O O Si O O Si O O Si O O O O Si O O Si O O O O Si O Si O O O Si Si O O Si O O O O O O O O Hf O O Hf O O O O Hf O O Hf Hf O Hf O O O Hf O Hf O O O O O Hf O Hf O O O Hf O O Hf O O Hf Hf O O Hf O O O O Hf Hf O O O O Hf O Hf O O Hf O O O Hf O O O Hf O Hf O O Hf O La La Be Be O O O O", "tags": "111000111110010001101110010110011100010110000011001010110000011100100001212122111212211222111112212121112212111121222211221111222212112222221121111111111", "positions_angstrom": [[3.258, 4.33, 12.491], [7.045, 2.797, 12.207], [6.422, 7.301, 9.418], [1.159, 3.825, 6.203], [6.919, 7.622, 6.218], [6.469, 1.469, 6.44], [10.139, 4.199, 10.153], [9.535, 4.142, 11.653], [1.571, 10.213, 10.8], [8.096, 9.619, 10.981], [8.735, 6.612, 14.53], [8.874, 3.632, 6.528], [10.361, 4.846, 8.704], [9.12, 7.211, 17.33], [3.841, 4.795, 6.007], [1.033, 4.197, 7.79], [7.846, 0.888, 7.117], [7.432, 0.404, 10.234], [4.63, 9.693, 10.164], [4.77, 3.497, 5.608], [1.913, 7.279, 15.091], [9.918, 0.953, 10.346], [6.808, 9.013, 16.437], [8.081, 8.376, 7.102], [1.217, 0.791, 8.44], [7.915, 4.129, 11.846], [1.856, 8.238, 7.62], [4.449, 2.462, 16.581], [0.477, 0.008, 9.638], [8.982, 2.022, 6.822], [10.392, 9.069, 9.072], [7.434, 9.014, 13.379], [5.236, 8.184, 10.201], [1.331, 7.532, 16.629], [2.26, 1.358, 7.337], [3.602, 4.779, 7.606], [3.718, 9.927, 8.83], [8.707, 9.375, 12.476], [2.317, 4.683, 5.414], [7.637, 1.689, 11.198], [3.934, 3.264, 11.504], [7.567, 8.204, 8.662], [1.594, 2.268, 6.188], [10.159, 4.002, 5.577], [4.715, 6.122, 5.685], [6.066, 3.047, 6.491], [10.052, 5.492, 12.371], [5.818, 0.25, 10.171], [0.318, 7.854, 8.096], [0.245, 6.421, 8.869], [4.03, 4.051, 10.073], [8.157, 9.908, 6.561], [3.23, 1.852, 11.247], [4.162, 3.597, 8.548], [10.104, 2.803, 12.375], [9.886, 6.721, 13.39], [7.372, 3.883, 5.966], [3.384, 2.216, 8.149], [7.768, 0.681, 8.703], [3.17, 9.232, 7.454], [5.41, 7.195, 6.695], [6.768, 6.311, 10.613], [3.122, 6.205, 15.102], [2.65, 0.404, 11.773], [5.585, 6.609, 8.21], [2.811, 0.039, 6.56], [3.876, 9.842, 11.594], [9.612, 7.793, 6.975], [8.996, 4.578, 7.851], [4.389, 8.449, 6.763], [5.712, 3.369, 8.063], [0.693, 6.426, 14.358], [3.326, 0.565, 21.972], [8.74, 4.416, 17.675], [4.798, 0.566, 20.587], [-0.416, 9.017, 17.213], [2.033, 9.322, 22.344], [7.318, 7.564, 20.392], [5.396, 3.868, 16.814], [9.22, 4.068, 14.993], [0.794, 10.323, 14.574], [7.321, 4.065, 20.393], [2.053, 8.683, 14.362], [3.326, 4.065, 21.974], [5.91, 5.818, 20.878], [1.173, 10.476, 16.578], [8.834, 2.187, 14.91], [4.793, 7.566, 20.584], [9.727, 2.315, 22.395], [9.726, 9.316, 22.397], [2.068, 0.596, 18.26], [5.584, 6.731, 14.199], [6.946, 4.102, 18.276], [6.384, 2.252, 18.778], [6.208, 5.894, 18.798], [2.072, 0.566, 20.386], [4.474, 9.314, 22.4], [0.868, 9.237, 18.778], [8.578, 4.065, 21.975], [3.593, 2.841, 15.265], [0.659, 5.82, 20.872], [0.928, 2.284, 18.746], [9.768, 8.102, 12.55], [0.992, 5.868, 18.779], [0.663, 2.317, 20.871], [-0.458, 7.569, 20.582], [3.301, 9.496, 18.36], [5.913, 2.315, 20.88], [4.345, 7.635, 17.266], [8.485, 9.572, 18.228], [4.727, 5.9, 16.353], [7.254, 7.709, 18.099], [4.798, 4.066, 20.587], [3.279, 2.352, 17.779], [0.662, 9.318, 20.87], [-0.453, 0.567, 20.581], [9.724, 5.817, 22.397], [4.471, 5.817, 22.4], [6.732, 6.409, 16.484], [1.878, 4.071, 18.242], [8.576, 7.566, 21.974], [7.324, 0.559, 20.394], [9.732, 9.271, 15.265], [5.3, 1.086, 16.668], [3.348, 5.475, 17.859], [6.951, 0.509, 17.8], [2.07, 4.068, 20.39], [8.58, 0.563, 21.973], [7.284, 5.818, 22.348], [7.287, 2.318, 22.349], [7.118, 7.81, 14.92], [2.03, 5.822, 22.343], [7.26, 2.266, 13.689], [0.268, 1.764, 14.894], [5.911, 9.316, 20.877], [2.066, 7.575, 20.388], [-0.455, 4.068, 20.582], [2.034, 2.319, 22.343], [3.323, 7.568, 21.972], [4.474, 2.315, 22.4], [2.457, 7.412, 18.332], [5.918, 9.282, 18.726], [7.284, 9.315, 22.35], [9.726, 5.409, 16.347], [5.5, 3.226, 11.971], [5.094, 6.153, 12.122], [1.697, 3.531, 14.265], [9.797, 1.366, 11.804], [4.636, 8.999, 17.915], [0.982, 4.422, 16.47], [9.573, 0.216, 12.928], [2.066, 0.715, 13.214], [8.167, 1.519, 16.613]]}, "run_times": ["melt and quench of 2 cells with the learned potential PET-MAD, 64 runs (153 atoms): 1,815 to 4,744 s each on 4 vCPUs (AMD EPYC, Intel Xeon).", "r²SCAN relaxation, 127 runs (153 atoms): 96 to 649 s each on 16 vCPUs (AMD EPYC, Intel Xeon).", "HSE06 single point, 4 runs (153 atoms): 370 to 755 s each on 16 vCPUs (AMD EPYC, Intel Xeon)."]}